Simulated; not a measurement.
{"property": "hyperfine couplings of a paramagnetic defect, as ESR and ENDOR would see them", "host": "rock-salt MgO", "formula": "MgO", "defect": "S on a site of O", "symbol": "S_O", "charge": 3, "spin_S": "1/2", "method": "Every coupling is calculated by DFT, and not measured, in the plane-wave PAW program VASP 6.6.1 (a patched build), with the tensors as in Szász, Hornos, Marsman and Gali (Phys. Rev. B 88, 075202). Each is under its method's name: the screened hybrid HSE06; DD-PBE0, an unscreened hybrid with a share of 1/ε∞ = 0.333 of exact exchange (with ε∞ from r²SCAN in our DFT code); the meta-GGA r²SCAN; or the GGA PBEsol. With less exact exchange a trapped carrier tends to spread further. The cell has 160 sites, on r²SCAN's lattice from our DFT code, with the Γ point alone, a cutoff of 405 eV and the PAW files Mg_pv, O and S_GW. The starting structure and the spin came from an earlier search over sites, shapes and spins, in r²SCAN and HSE06 in our DFT code. HSE06 relaxed it at that spin, aiming at forces under 0.05 eV/Å. Each method was then made self-consistent at that one structure and spin, from HSE06's orbitals. The contact term includes VASP's perturbative term for the core's polarisation at O, which VASP finds with a GGA's potential in every method. It leaves out the frozen core's polarisation at Mg and S. The calculation is scalar-relativistic, with no spin–orbit coupling, and so has no g shift and no orbital term. It has no vibrations either. Nuclear spins, moments and abundances are from EasySpin's table, after Stone (IAEA INDC(NDS)-0658 and 0650).", "lab_check": "For nuclei other than transition-metal guests' own, the method passed its check against 73 measured couplings of 45 centres: HSE06's median error in a coupling's size was 7%, with 65 within 30%. DD-PBE0's was 7%, r²SCAN's 10% and PBEsol's 19%. HSE06's median error in 16 measured quadrupole couplings' sizes was 8%, and 58 of 71 centres had the point group of their source's model. Signs weren't checked, and many of the measured values were read from abstracts or from others' tables. Another 8 measured centres have no finished calculation.", "known_error": "In tests in HSE06 on a few centres, the largest coupling of the atom with the most spin changed by up to 7% in a cell twice as large (5 centres, in SiC, AlN, Si₃N₄ and HfO₂), by up to 3% with a higher cutoff and finer grids (9 centres), and by under 1% when relaxed further (10). In the first two of those tests, weaker couplings changed by up to 11% and 6%. All of those were at the Γ point. For five more centres in smaller cells of InGaZnO₄, In₂O₃ and ZnO, three of them at a mean-value point, the higher cutoff and finer grids changed none by over 4%. In narrower gaps the spin reaches further, and the errors are larger: for Se⁺ in Si, in PBEsol, 512 sites on a mesh changed the nearest Si's coupling by about 20%, and a weaker one by over a factor of two. Each PAW file was tested on a few small radicals or free ions, against all-electron X2C in PySCF in the same functional, with the coupling's operator by our own code. Each isotope below has VASP's error in a for the worst test with s-like spin, and for the worst with pure p or d spin, whose a comes from polarisation alone, where there was such a test. Those errors are percentages of the all-electron HSE06 value, and a positive one lies on the side away from zero. With p or d spin, much of r²SCAN's and PBEsol's difference from HSE06 in a is this error in the core's treatment, so b and the atoms' spins compare the functionals more fairly. The field gradients weren't tested in that way. Quadrupole couplings of B, Zn, Ga, Ge and In may be somewhat off. Searching 47 defects again, with three times the random moves, found a state that was over 0.1 eV lower at 5 of their 154 stable charges (3%), all in oxides.", "definitions": "Couplings are for H = S·A·I, with the state's whole spin S, and include the sign of the isotope's magnetic moment. The isotropic part a is the contact term. The axial part b is half of the dipolar principal value of largest size, so an axial tensor has a + 2b along its axis and a − b across it. At g = 2, 28.0 MHz splits a line by 1 mT. Vzz is the electric field gradient's principal value of largest size, and η is |Vxx − Vyy|/|Vzz|. In the methods other than HSE06, b and Vzz are from the principal values whose axes lie nearest to HSE06's. An atom's spin is the net spin, in electrons, of all the space that is nearer to it than to any other atom, so a vacancy's is shared among its neighbours. The parts by angular momentum are those within its PAW sphere, which misses much of a diffuse orbital and can take in some of a neighbour's. Places are in Å from the defect's middle. They and the axes are in the Cartesian frame of the primitive cell below. A small v is a vacancy.", "notes": ["In the search this charge was never the lowest, at any Fermi level in the gap, so it would be seen only out of equilibrium, as after light or irradiation."], "structure_in_HSE06": {"in_words": "One S lies 0.59 Å from a 6-fold site of O, with 1 O at 1.69 Å and 6 Mg at 2.20 to 2.74 Å. Of the host's other atoms, these have drawn apart: Mg–O from 2.10 to 2.83 Å and Mg–O from 2.10 to 2.84 Å.", "atoms_as_element_x_y_z_spin": ["S 0.00 0.00 0.00 0.38", "O 1.15 0.11 -1.24 0.01", "Mg 2.08 0.29 0.66 0.00", "Mg -0.73 0.10 -2.13 0.00", "Mg -0.55 -2.26 0.35 0.01", "Mg -0.45 2.43 0.38 0.02", "O 1.58 -1.91 0.38 0.36", "Mg -0.41 0.14 2.64 0.00", "Mg -2.72 0.11 0.31 0.00", "O -0.49 -2.02 -1.81 0.01", "O -0.48 2.20 -1.74 0.09", "O 1.70 2.27 0.39 0.01"]}, "spin_on_all_atoms_by_element": {"HSE06": {"Mg": 0.02, "O": 0.59, "S": 0.38}, "DD-PBE0": {"Mg": 0.02, "O": 0.59, "S": 0.39}, "r²SCAN": {"Mg": 0.02, "O": 0.64, "S": 0.34}, "PBEsol": {"Mg": 0.03, "O": 0.65, "S": 0.32}}, "isotopes": {"³³S": {"I": "3/2", "γ/2π_MHz/T": 3.272, "Q_barn": -0.0678, "natural_abundance_percent": 0.76, "tests_on_radicals": {"with s-like spin": {"all_electron_a_in_HSE06_MHz": 230, "VASP's_error_percent": {"HSE06": 1, "r²SCAN": -3, "PBEsol": 3}}, "with pure p spin": {"all_electron_a_in_HSE06_MHz": 34.3, "VASP's_error_percent": {"HSE06": -1, "r²SCAN": -18, "PBEsol": 18}}, "VASP's_error_in_b_in_HSE06_percent": 0}}, "¹⁷O": {"I": "5/2", "γ/2π_MHz/T": -5.774, "Q_barn": -0.0256, "natural_abundance_percent": 0.038, "tests_on_radicals": {"with s-like spin": {"all_electron_a_in_HSE06_MHz": -275, "VASP's_error_percent": {"HSE06": 3, "r²SCAN": 15, "PBEsol": 6}}, "with pure p spin": {"all_electron_a_in_HSE06_MHz": -58.8, "VASP's_error_percent": {"HSE06": 5, "r²SCAN": 69, "PBEsol": 19}}, "VASP's_error_in_b_in_HSE06_percent": 2}}, "²⁵Mg": {"I": "5/2", "γ/2π_MHz/T": -2.608, "Q_barn": 0.199, "natural_abundance_percent": 10.0, "tests_on_radicals": {"with s-like spin": {"all_electron_a_in_HSE06_MHz": -177, "VASP's_error_percent": {"HSE06": 0, "r²SCAN": -6, "PBEsol": 0}}, "VASP's_error_in_b_in_HSE06_percent": 1}}}, "about_the_shells": "No symmetry was imposed on the runs. The approximate point group has those of the crystal's operations that keep the nearby atoms within 0.07 Å (0.2 Å in a flexible network, if its bonds match), and the main spins and their couplings within 15%, in HSE06 or on a mesh if one was run. Spins and tensors are averaged over it, since the supercell and its k-point often have less symmetry than the defect. Where they split like nuclei by more than that, the group found is too low. A shell is the nuclei of one element that lie about as far from the defect's middle and whose principal values match within about 5% of the largest, by symmetry or by chance. Its values are their mean, and its place, neighbours and axis are those of one of them. Only the defect's own atoms, those with the most spin and the most strongly coupled are given, and none that lies nearly as close to the defect's image in the next cell. The values are for one frozen structure, whose spin can be gathered on fewer atoms than ESR finds. A real centre that hops or tunnels between like distortions shows their average, and one on another of the host's sites may differ.", "approximate_point_group": "C1", "shells": [{"nucleus": "³³S", "count": 1, "role": "the defect's own and the one with the most spin in HSE06", "place_Å": "0.00 0.00 0.00", "neighbours": "1 O at 1.69 Å and 6 Mg at 2.20 to 2.74 Å", "spin_on_each_atom": {"HSE06": 0.382, "DD-PBE0": 0.39, "r²SCAN": 0.342, "PBEsol": 0.319}, "spin_in_its_sphere_in_HSE06": {"s": 0.012, "p": 0.28, "d": 0.003}, "isotropic_a_MHz": {"HSE06": 30.1, "DD-PBE0": 34.8, "r²SCAN": 41.7, "PBEsol": 19.1}, "axial_b_MHz": {"HSE06": 48.2, "DD-PBE0": 49.4, "r²SCAN": 42.4, "PBEsol": 39.2}, "principal_values_in_HSE06_MHz": [127, -18.6, -17.7], "axis_of_b_in_HSE06": "-0.32 0.88 -0.35", "quadrupole_coupling_eQVzz/h_MHz": {"HSE06": -50.1, "DD-PBE0": -50.3, "r²SCAN": -50.9, "PBEsol": -50.5}, "η_in_HSE06": 0.94}, {"nucleus": "¹⁷O", "count": 1, "place_Å": "1.58 -1.91 0.38", "from_the_nearest_atom_with_the_most_spin_Å": 2.51, "neighbours": "6 Mg at 2.12 to 2.28 Å", "spin_on_each_atom": {"HSE06": 0.364, "DD-PBE0": 0.399, "r²SCAN": 0.305, "PBEsol": 0.256}, "spin_in_its_sphere_in_HSE06": {"s": 0.008, "p": 0.311}, "isotropic_a_MHz": {"HSE06": -43.8, "DD-PBE0": -51.7, "r²SCAN": -51.8, "PBEsol": -22.2}, "core's_part_of_a_in_HSE06_MHz": 49.9, "axial_b_MHz": {"HSE06": -58.4, "DD-PBE0": -64.4, "r²SCAN": -48.8, "PBEsol": -39.4}, "principal_values_in_HSE06_MHz": [-161, 15.0, 14.3], "axis_of_b_in_HSE06": "0.72 -0.69 -0.01", "quadrupole_coupling_eQVzz/h_MHz": {"HSE06": -6.91, "DD-PBE0": -7.67, "r²SCAN": -5.63, "PBEsol": -4.52}, "η_in_HSE06": 0.3}, {"nucleus": "¹⁷O", "count": 1, "place_Å": "-0.48 2.20 -1.74", "from_the_nearest_atom_with_the_most_spin_Å": 2.84, "neighbours": "6 Mg at 2.10 to 2.17 Å", "spin_on_each_atom": {"HSE06": 0.085, "DD-PBE0": 0.075, "r²SCAN": 0.096, "PBEsol": 0.094}, "spin_in_its_sphere_in_HSE06": {"s": 0.002, "p": 0.074}, "isotropic_a_MHz": {"HSE06": -12.2, "DD-PBE0": -13.7, "r²SCAN": -16.1, "PBEsol": -6.7}, "core's_part_of_a_in_HSE06_MHz": 12.0, "axial_b_MHz": {"HSE06": -14.2, "DD-PBE0": -12.8, "r²SCAN": -15.7, "PBEsol": -14.6}, "principal_values_in_HSE06_MHz": [-40.6, 2.12, 1.96], "axis_of_b_in_HSE06": "-0.03 -0.68 0.74", "quadrupole_coupling_eQVzz/h_MHz": {"HSE06": 1.55, "DD-PBE0": 1.46, "r²SCAN": 1.62, "PBEsol": 1.56}, "η_in_HSE06": 0.71}, {"nucleus": "¹⁷O", "count": 1, "place_Å": "1.15 0.11 -1.24", "from_the_nearest_atom_with_the_most_spin_Å": 1.69, "neighbours": "1 S at 1.69 Å and 4 Mg at 2.08 to 2.30 Å", "spin_on_each_atom": {"HSE06": 0.015, "DD-PBE0": 0.013, "r²SCAN": 0.015, "PBEsol": 0.018}, "spin_in_its_sphere_in_HSE06": {"p": 0.009}, "isotropic_a_MHz": {"HSE06": 1.06, "DD-PBE0": 1.13, "r²SCAN": -0.19, "PBEsol": 0.36}, "core's_part_of_a_in_HSE06_MHz": 1.75, "axial_b_MHz": {"HSE06": -5.41, "DD-PBE0": -5.61, "r²SCAN": -4.69, "PBEsol": -4.11}, "principal_values_in_HSE06_MHz": [-9.77, 8.84, 4.1], "axis_of_b_in_HSE06": "-0.64 0.77 -0.07", "quadrupole_coupling_eQVzz/h_MHz": {"HSE06": -13.6, "DD-PBE0": -13.8, "r²SCAN": -13.3, "PBEsol": -12.4}, "η_in_HSE06": 0.1}, {"nucleus": "¹⁷O", "count": 1, "place_Å": "3.72 -4.05 0.35", "from_the_nearest_atom_with_the_most_spin_Å": 5.51, "neighbours": "6 Mg at 2.07 to 2.14 Å", "spin_on_each_atom": {"HSE06": 0.022, "DD-PBE0": 0.02, "r²SCAN": 0.027, "PBEsol": 0.028}, "spin_in_its_sphere_in_HSE06": {"p": 0.02}, "isotropic_a_MHz": {"HSE06": -1.88, "DD-PBE0": -2.16, "r²SCAN": -3.55, "PBEsol": -1.19}, "core's_part_of_a_in_HSE06_MHz": 3.22, "axial_b_MHz": {"HSE06": -3.92, "DD-PBE0": -3.64, "r²SCAN": -4.66, "PBEsol": -4.53}, "principal_values_in_HSE06_MHz": [-9.72, 2.06, 2.03], "axis_of_b_in_HSE06": "0.72 -0.69 0.00", "quadrupole_coupling_eQVzz/h_MHz": {"HSE06": -0.64, "DD-PBE0": -0.63, "r²SCAN": -0.69, "PBEsol": -0.65}, "η_in_HSE06": 0.5}, {"nucleus": "¹⁷O", "count": 1, "place_Å": "-0.45 -1.95 2.41", "from_the_nearest_atom_with_the_most_spin_Å": 3.14, "neighbours": "6 Mg at 2.09 to 2.18 Å", "spin_on_each_atom": {"HSE06": 0.017, "DD-PBE0": 0.014, "r²SCAN": 0.024, "PBEsol": 0.029}, "spin_in_its_sphere_in_HSE06": {"p": 0.015}, "isotropic_a_MHz": {"HSE06": -1.15, "DD-PBE0": -1.05, "r²SCAN": -3.16, "PBEsol": -1.06}, "core's_part_of_a_in_HSE06_MHz": 2.5, "axial_b_MHz": {"HSE06": -3.12, "DD-PBE0": -2.65, "r²SCAN": -4.19, "PBEsol": -4.58}, "principal_values_in_HSE06_MHz": [-7.38, 2.07, 1.86], "axis_of_b_in_HSE06": "-0.25 0.79 -0.56", "quadrupole_coupling_eQVzz/h_MHz": {"HSE06": 1.0, "DD-PBE0": 0.96, "r²SCAN": 1.07, "PBEsol": 1.1}, "η_in_HSE06": 0.76}, {"nucleus": "¹⁷O", "count": 1, "place_Å": "-2.51 2.19 0.33", "from_the_nearest_atom_with_the_most_spin_Å": 3.35, "neighbours": "6 Mg at 2.08 to 2.17 Å", "spin_on_each_atom": {"HSE06": 0.015, "DD-PBE0": 0.013, "r²SCAN": 0.02, "PBEsol": 0.023}, "spin_in_its_sphere_in_HSE06": {"p": 0.014}, "isotropic_a_MHz": {"HSE06": -1.44, "DD-PBE0": -1.66, "r²SCAN": -2.65, "PBEsol": -0.9}, "core's_part_of_a_in_HSE06_MHz": 2.22, "axial_b_MHz": {"HSE06": -2.78, "DD-PBE0": -2.46, "r²SCAN": -3.49, "PBEsol": -3.76}, "principal_values_in_HSE06_MHz": [-6.99, 1.35, 1.33], "axis_of_b_in_HSE06": "-0.67 0.73 -0.12", "quadrupole_coupling_eQVzz/h_MHz": {"HSE06": 0.85, "DD-PBE0": 0.84, "r²SCAN": 0.87, "PBEsol": 0.86}, "η_in_HSE06": 0.91}, {"nucleus": "²⁵Mg", "count": 1, "place_Å": "-0.55 -2.26 0.35", "from_the_nearest_atom_with_the_most_spin_Å": 2.35, "neighbours": "5 O at 1.91 to 2.17 Å and 1 S at 2.35 Å", "spin_on_each_atom": {"HSE06": 0.01, "DD-PBE0": 0.009, "r²SCAN": 0.011, "PBEsol": 0.012}, "spin_in_its_sphere_in_HSE06": {"s": -0.001, "p": 0.001, "d": 0.002}, "isotropic_a_MHz": {"HSE06": 2.92, "DD-PBE0": 3.46, "r²SCAN": 1.74, "PBEsol": 1.22}, "axial_b_MHz": {"HSE06": -0.49, "DD-PBE0": -0.5, "r²SCAN": -0.47, "PBEsol": -0.42}, "principal_values_in_HSE06_MHz": [3.49, 3.34, 1.93], "axis_of_b_in_HSE06": "-0.16 0.98 -0.09", "quadrupole_coupling_eQVzz/h_MHz": {"HSE06": -4.48, "DD-PBE0": -4.45, "r²SCAN": -5.06, "PBEsol": -4.42}, "η_in_HSE06": 0.59}], "agreement_between_methods": {"about": "Each is against HSE06. The overlap is 1 − Σ|s − s′|/Σ(|s| + |s′|) over all atoms, and is 1 where their spins are the same. The counts and the mean are over the shells above that have a principal value of 5 MHz or more in HSE06, and the mean is of the changes' sizes, in the principal value whose axis lies nearest to that of HSE06's largest.", "DD-PBE0": {"overlap_of_the_atoms'_spins": 0.96, "shells_with_the_same_sign_of_a": "7 of 7", "same_strongest_shell": true, "mean_change_in_the_largest_principal_value_percent": 7}, "r²SCAN": {"overlap_of_the_atoms'_spins": 0.9, "shells_with_the_same_sign_of_a": "6 of 7", "same_strongest_shell": true, "mean_change_in_the_largest_principal_value_percent": 22}, "PBEsol": {"overlap_of_the_atoms'_spins": 0.83, "shells_with_the_same_sign_of_a": "7 of 7", "same_strongest_shell": true, "mean_change_in_the_largest_principal_value_percent": 22}}, "host_crystal": {"space_group": "Fm-3m", "primitive_cell_Å": ["2.1019 -2.1019 0.0000", "-2.1019 0.0000 -2.1019", "2.1019 2.1019 0.0000"], "supercell_matrix": [[1, 4, 5], [-1, -2, 3], [3, -2, -1]], "nearest_image_Å": 12.6}, "run_times": ["a rough start in PBEsol or PBEsol+U, an HSE06 relaxation, and the couplings in HSE06 and then in the three other methods, in VASP (160 atoms): 7,193 s on 16 vCPUs (AMD EPYC)."]}